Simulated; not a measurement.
{"material": "Bi₂Te₂Se on GaTe", "family": "stacked monolayers of unlike semiconductors", "design": {"first": "GaTe", "second": "Bi2Te2Se"}, "what": "The band offsets of one monolayer on another. The barrier for an electron is the second sheet's conduction edge less the first's, and for a hole the first's valence edge less the second's. Where a sheet's two faces are of different elements, the one named last faces the other sheet. A polar sheet's free structure may be given either way up. No sheet's stability was tested. Structures are Cartesian, in Å.", "method": "The programs are VASP 6.6.1 (our patched build r9) and our DFT code, both without spin polarisation. Each free sheet is relaxed in r²SCAN+rVV10 in VASP, within its structure type, after a rough relaxation in PBEsol. Its band edges against the vacuum are from HSE06 in VASP, plus a shift by spin–orbit coupling. Its r²SCAN edges, which are given for comparison, are also VASP's, without the coupling. For GaTe, the spin–orbit shift is from r²SCAN in VASP. For Bi₂Te₂Se, the spin–orbit shift is the difference between HSE06's bands with and without the coupling, in our DFT code. That sheet's bands are then interpolated onto a finer k-mesh, with the help of r²SCAN's bands with the coupling, also from our DFT code. A slightly strained common cell gives the spacing, the binding and the dipole that joining makes, which is added to the offsets. The stack is relaxed in r²SCAN+rVV10 in VASP, with no dipole correction, and then in our DFT code, with a dipole correction, to forces of 0.03 eV/Å. Its binding and dipole are from single points in r²SCAN+rVV10 in our DFT code, with a dipole correction and without spin–orbit coupling. The common cell stands for a twisted or incommensurate stack, on which the spacing and binding depend. The sheets' mixing of states and screening of each other are left out, as are excitons, and an alloy is one ordered cell. The check against measurements used only VASP, with spin–orbit shifts from r²SCAN, so the steps in our DFT code are untested against measurement.", "check_against_measurements": {"summary": "No barrier for electrons was scored against a measurement in this family. Five between dichalcogenides of Mo, W or Pt were missed by 0.07 eV on average (Baranowski 2017, Li 2021, Catanzaro 2023, Zhao 2024, Zhang 2025). The one that was found for another sheet, from MoS₂ into BN, is converted from two measurements for holes that disagree (Xing 2020, Huberich 2026), and the calculation is 1.3 eV under their mean. The barrier for holes failed its check, mostly through doubtful measurements that it missed by up to 2.8 eV, as from WSe₂ into SnS₂ (Zribi 2019). It was 0.4 to 0.5 eV too small into BN from three dichalcogenides (Ulstrup 2019, Sushko 2020, Magorrian 2022), and 0.4 too large from MoSe₂ into PbI₂ (Xiao 2020). From WS₂ into GaS it is 0.97 eV, against 0.58 for stoichiometric GaS and 0.92 for a sulphur-poor film (Lu 2021). The least change below is a guess from those misses. No binding energy was checked.", "properties": {"barrier for electrons": {"bar": "unchecked", "least_change_taken_as_resolved": "0.6 eV"}}, "failed": {"barrier for holes": "an error in a change of 1.12 eV, against a bar of 0.35 and 1.07 for predicting no change, mostly through three doubtful measurements among nine"}}, "caution": "Some of these results are doubtful; see the notes after them.", "first": {"name": "GaTe", "formula": "GaTe", "structure_type": "like GaSe, with pairs of bonded cations", "edges_against_the_facing_vacuum_eV": {"r2SCAN": {"valence": -5.518, "conduction": -3.681}, "HSE06": {"valence": -5.756, "conduction": -3.521}, "HSE06_with_spin_orbit_shift": {"valence": -5.625, "conduction": -3.519}}, "edges_in_this_cell's_zone": ["0.13 Å⁻¹ from Γ", "M"], "gap_eV": 2.105, "least_direct_gap_eV": 2.52, "vacuum_rise_from_far_to_facing_side_eV": -0.0, "before_relaxing": {"symbols": ["Te", "Ga", "Ga", "Te"], "cell": [[4.004, 0.0, 0.0], [-2.002, 3.467566, 0.0], [0.0, 0.0, 18.819911]], "positions": [[0.0, 2.31171, 7.0], [0.0, 0.0, 8.189956], [0.0, 0.0, 10.629956], [0.0, 2.31171, 11.819911]]}, "relaxed": {"symbols": ["Te", "Ga", "Ga", "Te"], "cell": [[4.06497, 0.0, 0.0], [-2.032485, 3.520367, 0.0], [0.0, 0.0, 18.949462]], "positions": [[-0.0, 2.346911, 7.0], [-0.0, 0.0, 8.26209], [-0.0, 0.0, 10.687373], [-0.0, 2.346911, 11.949462]]}}, "second": {"name": "Bi2Te2Se", "formula": "Bi2Te2Se", "structure_type": "five planes, like Bi₂Te₃", "edges_against_the_facing_vacuum_eV": {"r2SCAN": {"valence": -5.644, "conduction": -4.463}, "HSE06": {"valence": -5.813, "conduction": -4.451}, "HSE06_with_spin_orbit_shift": {"valence": -5.609, "conduction": -5.103}}, "edges_in_this_cell's_zone": ["0.14 Å⁻¹ from Γ", "Γ"], "gap_eV": 0.506, "least_direct_gap_eV": 0.747, "vacuum_rise_from_far_to_facing_side_eV": 0.0, "before_relaxing": {"symbols": ["Te", "Bi", "Se", "Bi", "Te"], "cell": [[4.5, 0.0, 0.0], [-2.25, 3.897114, 0.0], [0.0, 0.0, 19.19308]], "positions": [[0.0, 0.0, 7.0], [0.0, 2.598076, 8.5], [2.25, 1.299038, 9.59654], [0.0, 0.0, 10.69308], [0.0, 2.598076, 12.19308]]}, "relaxed": {"symbols": ["Te", "Bi", "Se", "Bi", "Te"], "cell": [[4.287766, 0.0, 0.0], [-2.143883, 3.713314, 0.0], [0.0, 0.0, 21.246226]], "positions": [[0.0, 0.0, 7.0], [0.0, 2.475543, 8.760946], [2.143883, 1.237771, 10.623113], [-0.0, 0.0, 12.48528], [0.0, 2.475543, 14.246226]]}}, "alignment": "type I, with both carriers lowest in Bi₂Te₂Se", "barriers_from_first_into_second_eV": {"electron": -1.516, "hole": -0.083}, "stack": {"principal_strains": [[0.0067, 0.0067], [-0.0066, -0.0066]], "spacing_A": 3.719, "rigid_binding_meV_per_A2": 12.65, "rise_of_second_sheet_by_the_dipole_eV": 0.067, "before_relaxing": {"symbols": ["Te", "Ga", "Ga", "Te", "Te", "Ga", "Ga", "Te", "Te", "Ga", "Ga", "Te", "Te", "Ga", "Ga", "Te", "Te", "Ga", "Ga", "Te", "Te", "Ga", "Ga", "Te", "Te", "Ga", "Ga", "Te", "Te", "Ga", "Ga", "Te", "Te", "Ga", "Ga", "Te", "Te", "Ga", "Ga", "Te", "Te", "Ga", "Ga", "Te", "Te", "Ga", "Ga", "Te", "Te", "Ga", "Ga", "Te", "Te", "Bi", "Se", "Bi", "Te", "Te", "Bi", "Se", "Bi", "Te", "Te", "Bi", "Se", "Bi", "Te", "Te", "Bi", "Se", "Bi", "Te", "Te", "Bi", "Se", "Bi", "Te", "Te", "Bi", "Se", "Bi", "Te", "Te", "Bi", "Se", "Bi", "Te", "Te", "Bi", "Se", "Bi", "Te", "Te", "Bi", "Se", "Bi", "Te", "Te", "Bi", "Se", "Bi", "Te", "Te", "Bi", "Se", "Bi", "Te", "Te", "Bi", "Se", "Bi", "Te"], "cell": [[14.755185, 0.0, 0.0], [-7.377592, 12.778365, 0.0], [0.0, 0.0, 29.777688]], "positions": [[-1.702522, 10.157162, 7.0], [-3.405043, 11.795414, 8.26209], [-3.405043, 11.795414, 10.687373], [-1.702522, 10.157162, 11.949462], [2.270028, 9.174211, 7.0], [0.567507, 10.812463, 8.26209], [0.567507, 10.812463, 10.687373], [2.270028, 9.174211, 11.949462], [6.242578, 8.19126, 7.0], [4.540057, 9.829511, 8.26209], [4.540057, 9.829511, 10.687373], [6.242578, 8.19126, 11.949462], [10.215128, 7.208309, 7.0], [8.512607, 8.84656, 8.26209], [8.512607, 8.84656, 10.687373], [10.215128, 7.208309, 11.949462], [-0.567507, 6.225357, 7.0], [-2.270028, 7.863609, 8.26209], [-2.270028, 7.863609, 10.687373], [-0.567507, 6.225357, 11.949462], [3.405043, 5.242406, 7.0], [1.702521, 6.880658, 8.26209], [1.702521, 6.880658, 10.687373], [3.405043, 5.242406, 11.949462], [7.377592, 4.259455, 7.0], [5.675071, 5.897707, 8.26209], [5.675071, 5.897707, 10.687373], [7.377592, 4.259455, 11.949462], [11.350142, 3.276504, 7.0], [9.647621, 4.914756, 8.26209], [9.647621, 4.914756, 10.687373], [11.350142, 3.276504, 11.949462], [0.567507, 2.293553, 7.0], [-1.135014, 3.931805, 8.26209], [-1.135014, 3.931805, 10.687373], [0.567507, 2.293553, 11.949462], [4.540057, 1.310602, 7.0], [2.837536, 2.948853, 8.26209], [2.837536, 2.948853, 10.687373], [4.540057, 1.310602, 11.949462], [8.512607, 0.327651, 7.0], [6.810085, 1.965902, 8.26209], [6.810085, 1.965902, 10.687373], [8.512607, 0.327651, 11.949462], [5.107564, 12.123064, 7.0], [10.782635, 0.982951, 8.26209], [10.782635, 0.982951, 10.687373], [5.107564, 12.123064, 11.949462], [-5.675071, 11.140113, 7.0], [0.0, 0.0, 8.26209], [0.0, 0.0, 10.687373], [-5.675071, 11.140113, 11.949462], [11.376389, 2.299727, 22.777688], [10.14679, 0.17, 21.016742], [8.917191, 2.299728, 19.154575], [11.376389, 2.299727, 17.292408], [10.14679, 0.17, 15.531462], [7.687593, 8.68891, 22.777688], [6.457994, 6.559182, 21.016742], [5.228395, 8.68891, 19.154575], [7.687593, 8.68891, 17.292408], [6.457994, 6.559182, 15.531462], [7.687593, 4.429455, 22.777688], [6.457994, 2.299727, 21.016742], [5.228395, 4.429455, 19.154575], [7.687593, 4.429455, 17.292408], [6.457994, 2.299727, 15.531462], [7.687593, 0.17, 22.777688], [-0.919599, 10.818637, 21.016742], [5.228395, 0.17, 19.154575], [7.687593, 0.17, 17.292408], [-0.919599, 10.818637, 15.531462], [3.998796, 10.818637, 22.777688], [2.769197, 8.68891, 21.016742], [1.539599, 10.818638, 19.154575], [3.998796, 10.818637, 17.292408], [2.769197, 8.68891, 15.531462], [3.998796, 6.559182, 22.777688], [2.769197, 4.429455, 21.016742], [1.539599, 6.559183, 19.154575], [3.998796, 6.559182, 17.292408], [2.769197, 4.429455, 15.531462], [3.998796, 2.299727, 22.777688], [2.769197, 0.17, 21.016742], [1.539599, 2.299728, 19.154575], [3.998796, 2.299727, 17.292408], [2.769197, 0.17, 15.531462], [0.31, 8.68891, 22.777688], [-0.919599, 6.559182, 21.016742], [-2.149197, 8.68891, 19.154575], [0.31, 8.68891, 17.292408], [-0.919599, 6.559182, 15.531462], [0.31, 4.429455, 22.777688], [-0.919599, 2.299727, 21.016742], [-2.149197, 4.429455, 19.154575], [0.31, 4.429455, 17.292408], [-0.919599, 2.299727, 15.531462], [0.31, 0.17, 22.777688], [6.457994, 10.818637, 21.016742], [12.605988, 0.17, 19.154575], [0.31, 0.17, 17.292408], [6.457994, 10.818637, 15.531462], [-3.378796, 10.818637, 22.777688], [-4.608395, 8.68891, 21.016742], [-5.837994, 10.818638, 19.154575], [-3.378796, 10.818637, 17.292408], [-4.608395, 8.68891, 15.531462], [-3.378796, 6.559182, 22.777688], [10.14679, 4.429455, 21.016742], [8.917192, 6.559183, 19.154575], [-3.378796, 6.559182, 17.292408], [10.14679, 4.429455, 15.531462]]}, "relaxed": {"symbols": ["Te", "Ga", "Ga", "Te", "Te", "Ga", "Ga", "Te", "Te", "Ga", "Ga", "Te", "Te", "Ga", "Ga", "Te", "Te", "Ga", "Ga", "Te", "Te", "Ga", "Ga", "Te", "Te", "Ga", "Ga", "Te", "Te", "Ga", "Ga", "Te", "Te", "Ga", "Ga", "Te", "Te", "Ga", "Ga", "Te", "Te", "Ga", "Ga", "Te", "Te", "Ga", "Ga", "Te", "Te", "Ga", "Ga", "Te", "Te", "Bi", "Se", "Bi", "Te", "Te", "Bi", "Se", "Bi", "Te", "Te", "Bi", "Se", "Bi", "Te", "Te", "Bi", "Se", "Bi", "Te", "Te", "Bi", "Se", "Bi", "Te", "Te", "Bi", "Se", "Bi", "Te", "Te", "Bi", "Se", "Bi", "Te", "Te", "Bi", "Se", "Bi", "Te", "Te", "Bi", "Se", "Bi", "Te", "Te", "Bi", "Se", "Bi", "Te", "Te", "Bi", "Se", "Bi", "Te", "Te", "Bi", "Se", "Bi", "Te"], "cell": [[14.755185, 0.0, 0.0], [-7.377592, 12.778365, 0.0], [0.0, 0.0, 29.970663]], "positions": [[-1.723727, 10.159742, 7.017293], [-3.415916, 11.799495, 8.283339], [-3.423931, 11.803441, 10.714868], [-1.723628, 10.13379, 11.921704], [2.270307, 9.194892, 7.011505], [0.548947, 10.823581, 8.251494], [0.536692, 10.829167, 10.676123], [2.245038, 9.189314, 11.89774], [6.245321, 8.201938, 7.030376], [4.540091, 9.841499, 8.271264], [4.541278, 9.848174, 10.699968], [6.235061, 8.210522, 11.964097], [10.196228, 7.196505, 7.025629], [8.51297, 8.844169, 8.289367], [8.516872, 8.843662, 10.722135], [10.222158, 7.183466, 11.951808], [-0.570547, 6.212793, 7.00738], [-2.27921, 7.852755, 8.246337], [-2.2828, 7.84485, 10.670035], [-0.551054, 6.214194, 11.884732], [3.425955, 5.240868, 7.016374], [1.708971, 6.885911, 8.229187], [1.713795, 6.889545, 10.649564], [3.417409, 5.272847, 11.920686], [7.379637, 4.258161, 7.027789], [5.690469, 5.90673, 8.27568], [5.701465, 5.913912, 10.704803], [7.381658, 4.266547, 11.980906], [11.34566, 3.267436, 7.025277], [9.647569, 4.901345, 8.28242], [9.650714, 4.892309, 10.712747], [11.364853, 3.263085, 11.962242], [0.581564, 2.281928, 7.026965], [-1.132046, 3.915276, 8.258742], [-1.128601, 3.9035, 10.685132], [0.591202, 2.298273, 11.954159], [4.543895, 1.307987, 7.031504], [2.84803, 2.953749, 8.273606], [2.854011, 2.958125, 10.702578], [4.538417, 1.315991, 11.973895], [8.504498, 0.343512, 7.024558], [6.804865, 1.974484, 8.288125], [6.800946, 1.979633, 10.719508], [8.487012, 0.324635, 11.961454], [5.10783, 12.136404, 7.032882], [10.772385, 0.981302, 8.284815], [10.766691, 0.976854, 10.716149], [5.096461, 12.132974, 11.972946], [-5.68208, 11.136325, 7.037748], [-9.1e-05, -0.001285, 8.288144], [-2e-06, -0.003833, 10.723248], [-5.679996, 11.133197, 11.98404], [11.381719, 2.305363, 22.957053], [10.150326, 0.177396, 21.184931], [8.921183, 2.306369, 19.334869], [11.373127, 2.30672, 17.434339], [10.162696, 0.167994, 15.66001], [7.683773, 8.691766, 22.946752], [6.458234, 6.549641, 21.184895], [5.234503, 8.678807, 19.302615], [7.686871, 8.687187, 17.422557], [6.452473, 6.535036, 15.659375], [7.683598, 4.429475, 22.96479], [6.46478, 2.297716, 21.186988], [5.230948, 4.410755, 19.326702], [7.68392, 4.425678, 17.434286], [6.466287, 2.294187, 15.654871], [7.699318, 0.16584, 22.961082], [-0.91255, 10.824948, 21.187675], [5.242242, 0.170924, 19.313903], [7.704307, 0.175677, 17.442463], [-0.885348, 10.830639, 15.683395], [4.009706, 10.816092, 22.948867], [2.775033, 8.686751, 21.189195], [1.55931, 10.826906, 19.316288], [4.013619, 10.816751, 17.438632], [2.781327, 8.662836, 15.697593], [3.993676, 6.550487, 22.955613], [2.772356, 4.420248, 21.187804], [1.539563, 6.549339, 19.314688], [4.001673, 6.54139, 17.458206], [2.748095, 4.411973, 15.684172], [3.995215, 2.287903, 22.954534], [2.774396, 0.1684, 21.175497], [1.537191, 2.289317, 19.298546], [3.999935, 2.28725, 17.433982], [2.772355, 0.176052, 15.642898], [0.315846, 8.688414, 22.954003], [-0.924334, 6.559438, 21.192022], [-2.151514, 8.700829, 19.309136], [0.317953, 8.693419, 17.475343], [-0.929434, 6.577195, 15.706827], [0.305051, 4.427769, 22.952359], [-0.923593, 2.300869, 21.180527], [-2.164207, 4.437999, 19.317237], [0.298621, 4.424199, 17.459607], [-0.944409, 2.310958, 15.658424], [0.311144, 0.167728, 22.94033], [6.45922, 10.817675, 21.173398], [12.610086, 0.175852, 19.297327], [0.308919, 0.167966, 17.415491], [6.4634, 10.804476, 15.640338], [-3.376443, 10.819594, 22.947082], [-4.612479, 8.688744, 21.180303], [-5.837855, 10.820009, 19.285219], [-3.373939, 10.827914, 17.433248], [-4.598334, 8.707485, 15.658697], [-3.383053, 6.571401, 22.955863], [10.13906, 4.430724, 21.187449], [8.904407, 6.559668, 19.318805], [-3.390877, 6.571896, 17.452882], [10.134818, 4.44708, 15.662225]]}}, "notes_on_the_results": {"warnings": ["One barrier is too near zero for this method to settle the type of alignment."]}, "run_times": ["HSE06 bands of a free sheet in our DFT code, on 12×12 k-points (5 atoms): 20 s on 16 vCPUs (Intel Xeon).", "HSE06 bands of a free sheet with spin–orbit coupling in our DFT code, on 12×12 k-points (5 atoms): 940 s on 16 vCPUs (Intel Xeon).", "r²SCAN bands of a free sheet with spin–orbit coupling in our DFT code, on 24×24 k-points (5 atoms): 44 s on 16 vCPUs (AMD EPYC).", "relaxation in r²SCAN+rVV10, in our DFT code (112 atoms): 183 s on 16 vCPUs (Intel Xeon).", "single point in r²SCAN+rVV10, in our DFT code, 3 runs (52 to 112 atoms): 44 to 115 s each on 16 vCPUs (AMD EPYC, Intel Xeon)."]}